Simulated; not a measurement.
{"formula": "Rb3Nb2AsSe11", "space_group": "Cc", "property": "the band gap as a Kohn–Sham gap plus an explicit derivative discontinuity", "method": {"name": "the GLLB-SC potential, starting from the crystal as relaxed in r²SCAN+rVV10", "program": "GPAW 26.7.0", "run_in": "GLLB-SC", "in_general": "Kuisma and colleagues' potential (2010) models exact exchange, and jumps when an electron is added. It runs self-consistently on the ground state's structure, in any antiferromagnetic order, without spin–orbit coupling. Against measured gaps (Tran and Blaha's list, 2017), at measured cells, ours err by 0.35 eV without bias for 29 common s–p semiconductors. They average 0.8 eV too high for 19 wide-gap insulators, and 0.9 too low for four copper(I) compounds. GPAW gives the levels and the discontinuity, and our own scripts find the band edges. Any check in JDFTx uses pseudopotentials from an atomic solver of our own, since it can't read GPAW's files."}, "values": {"band_gap_in_GLLB-SC_in_eV": 2.17, "excess_of_the_least_direct_gap_over_the_band_gap_in_GLLB-SC_in_eV": 0.06}, "structure": {"cell": {"a": 15.099, "b": 13.216, "c": 10.045, "beta": 99.97}, "sites": [["Rb", "4a", 0, 0.0676, 0], ["Rb", "4a", 0.1114, 0.4211, 0.7562], ["Rb", "4a", 0.2482, 0.0783, 0.6703], ["Nb", "4a", 0.1993, 0.2283, 0.2735], ["Nb", "4a", 0.3822, 0.2957, 0.0871], ["As", "4a", 0.4641, 0.1577, 0.8219], ["Se", "4a", 0.0334, 0.168, 0.6738], ["Se", "4a", 0.0882, 0.3101, 0.0775], ["Se", "4a", 0.1176, 0.343, 0.4311], ["Se", "4a", 0.1298, 0.0792, 0.3315], ["Se", "4a", 0.2028, 0.2056, 0.0145], ["Se", "4a", 0.296, 0.4635, 0.0263], ["Se", "4a", 0.3052, 0.4059, 0.2493], ["Se", "4a", 0.3307, 0.2514, 0.4792], ["Se", "4a", 0.3679, 0.1613, 0.2927], ["Se", "4a", 0.3948, 0.3198, 0.8294], ["Se", "4a", 0.3943, 0.1, 0.0102]], "relaxed_in": "r²SCAN+rVV10", "starting_structure": "a measured one from the Crystallography Open Database"}, "notes_on_the_results": {"notes": ["Band gap in GLLB-SC, by GPAW, on the structure that r²SCAN+rVV10 gave: 2.17 eV, indirect, from Γ to a point near k = (0.88, 0.06, −0.53). The least direct gap is 2.23 eV, at a point near k = (0.61, 0, 0.38). Here k is in the reciprocal axes of the conventional cell.", "The Kohn–Sham levels lie 1.52 eV apart, and the derivative discontinuity raises the empty ones by 0.65 eV.", "Band gap in r²SCAN+rVV10 itself, by our DFT code in the ground state: 1.43 eV, indirect, from Γ to a point near k = (0.88, 0.06, −0.54)."]}, "run_times": {"this_calculation": ["GPAW, GLLB-SC ground state and band-edge search (34 atoms, 12 k-points): 1.7 h on 16 vCPUs (AMD EPYC)."]}}